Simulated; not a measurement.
{"formula": "HfSnS3", "space_group": "Pnma", "property": "point defect", "of": {"defect": "In on Sn's site"}, "method": {"name": "r²SCAN+rVV10 supercell at one k-point, searched from several starting structures in PBEsol, corrected for its size, and set against HSE06's band edges", "program": "VASP 6.6.1, with our DFT code for the band edges and the permittivity, and pydefect 0.10.1 for the correction", "known_error": "Twenty donors' levels were 0.15 eV from measured ones on average, but the seven deeper than 0.1 eV were 0.4 off and the worst 1.4, and localised holes were up to 0.8 eV too deep; formation energies were 0.5 eV off for Schottky and Frenkel pairs, nearly all in halides, and a like calculation of neutral oxygen vacancies was 0.8 eV off."}, "notes": ["Charges from +1 to −1 were calculated, in a supercell of 60 atoms whose images lie 9.9 Å apart. There, at one mean-value k-point, away from Γ, VASP relaxed ten defect structures with PBEsol, and then, with r²SCAN+rVV10, the best at each charge that the defect held. A relaxation stops, often at its first step in the second functional, once it is predicted to gain under 4 meV more in the first or 8 meV in the second, and that gain is counted. One that runs out of steps may have up to 50 meV left. The size correction (after Kumagai and Oba) uses a static permittivity of 15 to 28 by axis.", "The remaining notes are on the crystal's structure and ground state.", "The gap in r²SCAN+rVV10 is typically 20 to 30% too narrow, by our tests."], "caution": "Some of these results are doubtful; see the notes after them.", "structure": {"cell": {"a": 9.232, "b": 3.694, "c": 13.888}, "sites": [["Hf", "4c", 0.1604, 0.25, 0.0498], ["Sn", "4c", 0.0439, 0.25, 0.6712], ["S", "4c", 0.0142, 0.25, 0.8933], ["S", "4c", 0.1723, 0.25, 0.4942], ["S", "4c", 0.2691, 0.25, 0.2158]], "relaxed_in": "r²SCAN+rVV10", "starting_structure": "a measured one from the Crystallography Open Database"}, "values": {"host_band_gap_eV": 1.67, "stable_charges": [1, 0, -1], "transition_levels": [{"charges": "+1/0", "above_valence_band_eV": null, "below_conduction_band_eV": null}, {"charges": "0/-1", "above_valence_band_eV": 0.77, "below_conduction_band_eV": 0.9, "kind": "hole localised at the defect"}], "formation_energy_with_fermi_level_at_valence_band_top_eV": {"+1": 0.4, "0": 0.87, "-1": 1.63}, "formation_energy_with_fermi_level_in_mid_gap_eV": 0.8, "growth_for_these_energies": {"favours_the_defect": "most", "chemical_potentials_from_elements_at_0_K_eV": {"In": -0.45, "Sn": -0.11}, "in_equilibrium_with": ["solid HfS₂ from the Materials Project", "solid In₂S₃ from the Materials Project", "solid In₄SnS₄ from the Materials Project"]}, "unpaired_electrons": {"+1": 0, "0": 1, "-1": 0}}, "ground_state": {"method": "r²SCAN+rVV10", "program": "our DFT code", "energy_above_hull_meV_per_atom": 0, "magnetic_order": "none"}, "notes_on_the_results": {"notes": ["Aligned by the mean electrostatic potential, HSE06's valence-band top lies 0.20 eV below r²SCAN+rVV10's, and its conduction-band bottom 0.21 eV above r²SCAN+rVV10's, whose gap is 1.26 eV with the supercell's settings. These values leave out spin–orbit coupling, which hardly changes the ground state's gap. Unless it is said below, a deep level stays put while those edges move, so its depth changes by that edge's shift.", "The level (+1/0) isn't settled, since if the localised hole comes out too deep, it comes out too near the valence band. The crossing (+1/−1) doesn't depend on that, and lies 0.62 eV above the valence-band top. At the level (0/−1) the hole is localised on a single In (one with 4 S neighbours). Its energy is taken from the orbital that it empties, in the distorted cell with that orbital filled, since r²SCAN would spread it out, and moves with the valence-band top from r²SCAN to HSE06. In our tests holes that spread this far over their neighbours came out 0.2 to 0.3 eV too deep in a cell of the usual size.", "At a charge of −1, it has 4 S at 2.81 to 3.09 Å, where Sn had 4 S at 2.60 to 3.10 Å. At a charge of +1, it has 5 S at 2.51 to 2.81 Å, where Sn had 4 S at 2.60 to 3.10 Å (of which 1 S is now 4.06 Å away), and lies 1.0 Å off the site. At a charge of 0 the defect has the localised hole. 43% of its orbital is on one In, with 16% in all on two S and 6% on one Hf nearby. The In's 4 bonds to S, of 2.81 to 3.09 Å, change by between −0.22 and +0.14 Å. The In moves 0.28 Å relative to those neighbours.", "The following capture's numbers are only for information, and aren't settled, since the carrier is loosely trapped, and in GaN such a one's emission came out 0.8 eV too low. At a charge of 0 the defect can capture an electron from the conduction-band bottom, which frees 0.90 eV. The atoms then move, by 4.1 amu^½ Å in mass-weighted distance, and give 0.39 eV to phonons, so the emission peaks at 0.51 eV. Of that relaxation, 0.11 eV is the correction for the cell's size, mostly for the ions' polarisation beyond it. The motion and its forces are only those within the cell. By the forces that set off that motion, the phonons' mean energy is 24 meV, and so the Huang–Rhys factor is 17. That makes the band 0.23 eV wide at half its height in the cold, and 0.35 eV at 300 K. The two states' parabolas cross 0.17 eV up, which is the classical barrier to capture without light. Any error in HSE06's gap passes into these energies.", "These numbers aren't settled, and are only for information. Counted from the valence-band top, the runs put the level (+1/0) at 0.47 eV.", "With the Fermi level less than 0.04 eV below the conduction-band bottom its energy is below zero, so it would form until it had pushed the Fermi level back.", "The charge 0 is stable by only 0.15 eV, which is within this method's error, so it may not be stable at all. Only the nearest neighbours are listed, so longer bonds may be left out."]}, "run_times": {"this_property": ["Our DFT code, r²SCAN single point, 2 runs (20 atoms): 7 s (20 k-points) and 30 s (84 k-points) on 4 vCPUs (AMD EPYC).", "Our DFT code, r²SCAN single point with band energies, 2 runs (20 atoms, 20 k-points): 11 s (bands at 20 k-points) and 14 s (bands at 92 k-points) on 16 vCPUs (AMD EPYC).", "Our DFT code, HSE06 single point with band energies (20 atoms, 32 k-points, bands at 4 k-points): 3.8 min on 32 vCPUs (AMD EPYC).", "Our DFT code, r²SCAN single point with band energies (20 atoms, 48 k-points, bands at 4 k-points): 32 s on 4 vCPUs (AMD EPYC).", "Our DFT code, r²SCAN DFPT Γ-point phonons, permittivity and Born charges with their ground state (20 atoms, 60 k-points, further k-points of its own for the field's response): 3.5 min on 16 vCPUs (AMD EPYC).", "pydefect, finite-size charge corrections, 16 runs: 2 to 3 s each on 4 vCPUs (Intel Xeon), summing to 33 s.", "Its runs, timed or not, include those on the perfect crystal, and any on an element, but not those behind its hull of competing phases."]}}